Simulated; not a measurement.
{"material": "amorphous Ge₂₅Sb₁₄Se₅₅Te₆", "nominal_atomic_percent": {"Ge": 25.0, "Sb": 14.0, "Se": 55.0, "Te": 6.0}, "how_its_cells_were_made": "A learned potential (a NEP) cooled 6 melts of about 100 atoms (starting temperature 1200 K) at 0.7 K/ps, under 0.3 GPa, and another, PET-MAD, annealed them. VASP, in r²SCAN+rVV10 without spin, then relaxed each glass's atoms and volume at 0 K. The melts were cooled under a load, which was chosen to bring six trial glasses near their measured densities. So fast a quench leaves more disorder than a real glass has, and the composition may really crystallise or unmix.", "cells": 6, "density": {"method": "The volume that VASP's r²SCAN+rVV10 gave after the learned potential's quench.", "known_error": "It was about 4% under the measured density in 32 chalcogenide glasses and films.", "g_per_cm3": 4.77}, "thermal_conductivity": {"method": "Calculated by the harmonic theory of Allen and Feldman, in r²SCAN+rVV10 without spin, by our plane-wave PAW DFT code. That relaxed each cell's atoms again at its volume, to 0.003 eV/Å, and found its force constants by perturbation theory, at 300 eV and Γ. They were interpolated to 4×4×4 wavevectors, with the long-ranged forces of the Born charges. Those forces are left out in cell 3, and the levels there are smeared by 0.05 eV. A mode's diffusivity sums its couplings to the others by the heat flux, and we gave that sum's delta function a Gaussian's standard deviation of 0.37 meV, which is four spacings of the lower half of the modes. The modes have Bose–Einstein statistics, and the structure is frozen at every temperature. Anharmonicity, the long free paths of sound waves, any electrons' heat and a film's interfaces are left out.", "known_error": "It usually reads low, and it failed its check on changes. For about 35 chalcogenide glasses and films at room temperature, it gave a median of about 0.75 of the measured value, and 0.6 to 1.15 for eight in ten. Most bulk selenides read about 0.7, as did Ge₂Sb₂Te₅, the best-measured film, while one laboratory's films and two Te-rich glasses mostly read high. It followed the changes among bulk Ge–Ga–Se glasses, but among like tellurides it did worse than assuming none. Other temperatures are unchecked, and many such glasses soften or crystallise below 600 K.", "numerical_tests": "In tests on about ten chalcogenide cells, another k-point moved the value at 300 K by up to 4%, and the recommended 500 eV by about 1% at most. Leaving out the Born charges' forces lowered it by 2 to 6%. VASP's force constants, with our own sum, gave 7% more in one cell. Twice the atoms moved GeSe₂'s by −1 ± 3%.", "at_300_k_w_per_m_k": 0.156, "its_standard_error_over_the_cells": 0.003, "by_cell_at_300_k_w_per_m_k": {"1": 0.152, "2": 0.158, "3": 0.149, "4": 0.159, "5": 0.15, "6": 0.167}, "thermal_diffusivity_at_300_k_mm2_per_s": 0.118, "by_temperature_w_per_m_k": {"100 K": 0.141, "150 K": 0.15, "200 K": 0.153, "250 K": 0.155, "300 K": 0.156, "400 K": 0.157, "500 K": 0.157, "600 K": 0.158}, "notes_on_the_results": {"cautions": ["Cell 3: Its response to a field was very uneven, or off by over 10% by the program's estimate, so it was run again without the field."]}}, "minimum_thermal_conductivity": {"method": "Cahill and Pohl's formula, for comparison, with the speeds of sound from Voigt's averages of VASP's r²SCAN+rVV10 elastic constants. For those a learned potential proposed how the ions follow a strain.", "known_error": "It reads high. For about 35 chalcogenides, the value at 300 K was a median 1.3 times the measured one, and 1.1 to 2.1 for eight in ten. Such cells' Young's moduli average about 14% under the measured ones, so the speeds are probably a little low.", "longitudinal_and_transverse_speeds_km_per_s": [2.42, 1.33], "at_300_k_w_per_m_k": 0.29, "at_high_temperature_w_per_m_k": 0.29}, "thermodynamics": {"method": "Our harmonic sums over the same r²SCAN+rVV10 modes of our DFT code, at constant volume.", "known_error": "They weren't checked against measurements. They leave out anharmonicity, expansion, the glass transition and the configurational entropy.", "heat_capacity_j_per_g_k": {"100 K": 0.207, "150 K": 0.244, "200 K": 0.261, "250 K": 0.27, "300 K": 0.276, "400 K": 0.281, "500 K": 0.284, "600 K": 0.286}, "vibrational_entropy_at_300_k_j_per_k_and_mole_of_atoms": 42.1, "zero_point_energy_mev_per_atom": 25.3}, "vibrations": {"method": "Our sums over the same harmonic r²SCAN+rVV10 modes and Allen–Feldman diffusivities of our DFT code, with the cells pooled. A participation ratio is 1 where all atoms share a mode's energy equally.", "known_error": "They weren't checked against measurements. In four cells of various glasses, VASP's wavenumbers agreed within about 5 cm⁻¹ (root mean square). So small a cell describes the lowest band poorly, and overstates a localised mode's participation ratio.", "columns": ["per cent of the modes", "their mean diffusivity in mm²/s", "per cent of the conductivity at 300 K", "their mean participation ratio at Γ", "per cent of the infrared intensity at Γ, by the Born charges of cells 1, 2, 4, 5 and 6"], "by_wavenumber_per_cm": {"0 to 20": [2.2, 0.509, 10.0, 0.36, 0.4], "20 to 40": [8.4, 0.312, 23.3, 0.45, 2.3], "40 to 60": [11.3, 0.214, 21.3, 0.47, 2.7], "60 to 80": [12.1, 0.163, 17.2, 0.45, 4.4], "80 to 100": [10.8, 0.118, 11.2, 0.43, 4.8], "100 to 120": [7.7, 0.079, 5.2, 0.36, 5.1], "120 to 140": [4.9, 0.047, 2.0, 0.21, 5.6], "140 to 160": [3.8, 0.03, 1.0, 0.12, 7.1], "160 to 180": [5.7, 0.037, 1.7, 0.15, 11.4], "180 to 200": [7.3, 0.044, 2.6, 0.19, 13.3], "200 to 220": [6.9, 0.031, 1.7, 0.16, 8.1], "220 to 240": [3.7, 0.017, 0.5, 0.09, 6.0], "240 to 260": [3.7, 0.023, 0.7, 0.1, 10.0], "260 to 280": [4.8, 0.022, 0.8, 0.11, 7.8], "280 to 300": [4.5, 0.019, 0.6, 0.09, 6.8], "300 to 320": [2.3, 0.014, 0.2, 0.07, 4.1], "320 to 340": [0.1, 0.001, 0.0, 0.03, 0.1]}}, "dielectric_response": {"method": "Perturbation theory in r²SCAN+rVV10 by our DFT code, on one shifted k-point, with the ions' part from the harmonic modes at Γ. One soft mode can dominate that part in a cell, so these are medians over cells 1, 2, 4, 5 and 6.", "known_error": "These weren't checked against measurements, and defect levels in a quenched cell's gap can inflate them. In 99 chalcogenide cells the electronic constant was a median 6% above that of a method in VASP, and the static one 9%. In cells 1, 2 and 5, the program warned that the k-points may be too few for this response.", "electronic_dielectric_constant": 9.16, "static_dielectric_constant": 20.3, "mean_born_charges_e": {"Ge": 2.38, "Sb": 2.9, "Se": -1.69, "Te": -1.05}}, "run_times": ["r²SCAN+rVV10 relaxation, perturbation theory with a field and Allen–Feldman sums in our DFT code, 6 runs (100 atoms): 949 to 1,119 s each on 16 vCPUs (AMD EPYC).", "r²SCAN+rVV10 relaxation, perturbation theory and Allen–Feldman sums in our DFT code (100 atoms): 1,086 s on 16 vCPUs (AMD EPYC)."]}